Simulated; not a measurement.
{"formula": "FrRa2Cr2F11", "space_group": "I4/mmm", "property": "relaxed structure and formation energy", "method": {"name": "r²SCAN+U (U = 1 eV on Cr)", "program": "dft", "known_error": "On oxides and halides with a U in our tests, it missed measured formation enthalpies by 0.03 eV per atom and volumes by 1% on average."}, "notes": ["DFT took every step of the relaxation. No distortion of lower symmetry was looked for, except any that an order of spins or orbitals brings, so the crystal may be unstable against one.", "The values with spin–orbit coupling rest on a further run, with no atom moved and the spins started along c. All the others leave it out.", "The hull is built from a list of measured and predicted phases of these elements, in the same method. Most of those were relaxed by a learned potential and then loosely by DFT, which in a few left the potential's cell as it was.", "The energies of the metals with a U, and of O₂, F₂ and Cl₂, each have a shift that is fitted to measured formation enthalpies.", "In our tests on fluorides of Cr and Co, the method favoured the metal's higher valence by about 0.2 eV per metal atom, which bears on the energy above the hull.", "A label such as F1 counts that element's sites, in the structure's order.", "The formation energy is relative to bcc Fr (a calculated form, as the solid has never been made), bcc Ra, Cr's fitted energy and F₂'s fitted energy.", "Our list of phases has no other structure of this formula, so none was compared.", "Nearly all the compounds of Fr and Ra from which the hull is built are copies of like elements' compounds, so a missing competing phase is likelier than usual.", "In our tests on five chlorides and bromides, the gap in r²SCAN with a U was up to 1.5 eV too narrow. We have tested no fluoride, whose gap may be several eV too narrow.", "r²SCAN+U can choose the wrong magnetic order, or give one to a crystal that really has none."], "structure": {"cell": {"a": 6.178, "c": 15.324}, "sites": [["Fr", "2a", 0, 0, 0], ["Ra", "4d", 0, 0.5, 0.25], ["Cr", "4e", 0, 0, 0.3745], ["F", "2b", 0, 0, 0.5], ["F", "4e", 0, 0, 0.2498], ["F", "16m", 0.2185, 0.2185, 0.3671]], "relaxed_in": "r²SCAN+U (U = 1 eV on Cr)", "before_relaxation": {"source": "a guess, made by putting other elements into another crystal's structure, with its cell estimated from like compounds, by learned potentials and a fit to DFT's volumes", "space_group": "I4/mmm", "cell": {"a": 6.12, "c": 15.443}, "sites": [["Fr", "2a", 0, 0, 0], ["Ra", "4d", 0, 0.5, 0.25], ["Cr", "4e", 0, 0, 0.3736], ["F", "2b", 0, 0, 0.5], ["F", "4e", 0, 0, 0.2483], ["F", "16m", 0.2246, 0.2246, 0.3654]]}}, "values": {"formation_energy_eV_per_atom": -3.519, "energy_above_hull_meV_per_atom": 0, "band_gap_eV": 4.09, "gap_is_direct": false, "least_direct_gap_eV": 4.12, "density_g_per_cm3": 5.61, "volume_Å3_per_atom": 18.28, "magnetic_order": "antiferromagnetic", "kind_of_order_is_decided_in_this_method": true, "net_moment_μB_per_formula_unit": 0.0, "formation_energy_with_spin_orbit_eV_per_atom": -3.516, "band_gap_with_spin_orbit_eV": 4.08, "dimensions_of_bonding": 3, "is_polar": false, "nearest_neighbours_Å": {"Cr–F": 1.91, "Ra–F": 2.84, "Fr–F": 3.19}, "neighbours": {"Fr": "8 F at 3.19 Å [FrF₈ cube; 2 more F at 3.83 Å]", "Ra": "12 F (8 at 2.84 and 4 at 3.09 Å) [distorted RaF₁₂ cuboctahedron]", "Cr": "6 F (5 at 1.91 and 1 at 1.92 Å) [CrF₆ octahedron, angles 87 to 93°]", "F1": "2 Cr at 1.92 Å (180° apart)", "F2": "1 Cr at 1.91 Å and 4 Ra at 3.09 Å", "F3": "1 Cr at 1.91 Å, 2 Ra at 2.84 Å and 1 Fr at 3.19 Å"}, "shortest_distances_of_other_pairs_Å": {"Ra–Cr": 3.63, "Cr–Cr": 3.85}, "lowest_mixture_of_other_formulas": [{"formula": "RaCrF5", "space_group": "P2_12_12_1", "share_of_atoms": 0.729, "formation_energy_eV_per_atom": -3.588, "structure_is_by_analogy": true}, {"formula": "Fr3CrF6", "space_group": "Fm-3m", "share_of_atoms": 0.208, "formation_energy_eV_per_atom": -3.043, "structure_is_by_analogy": true}, {"formula": "RaF2", "space_group": "Fm-3m", "share_of_atoms": 0.062, "formation_energy_eV_per_atom": -4.086}], "energy_above_that_mixture_meV_per_atom": -14}, "notes_on_the_results": {"notes": ["Through its 12 F, Ra shares faces with 4 Ra and 4 Cr, and corners with 4 Ra. Through its 6 F, Cr shares faces with 4 Ra, and a corner with 1 Cr (Cr–F–Cr 180°). That count leaves out Fr.", "The relaxed crystal is itself among the listed phases, one built by analogy with a form of CsBa₂Cr₂F₁₁.", "Francium and radium have no stable isotopes, so this crystal is radioactive.", "Occupations of the d shells' natural orbitals, out of 1 for each spin, with U = 1 eV on Cr: Cr, majority 0.98, 0.97 × 2, 0.25, 0.24 and minority 0.20, 0.19, 0.09 × 3.", "The band gap is indirect, from the zone-boundary point k = (0.5, 0.5, 0) to the zone-boundary point k = (0, 0, 1). The least direct gap lies at the zone-boundary point k = (0, 0, 1). Here k is in the reciprocal axes of the conventional cell."]}, "run_times": {"relaxation_and_ground_state": ["r²SCAN+U single point, 11 runs: from 24 s (16 atoms, 32 k-points, light settings) to 2.1 min (16 atoms, 147 k-points, spin-polarised) on 4 vCPUs, summing to 9.2 min.", "r²SCAN+U single point, 2 runs (32 atoms, 32 k-points, spin-polarised, light settings): 13 to 19 s each on 16 vCPUs.", "r²SCAN+U relaxation (16 atoms, 32 k-points, spin-polarised, 7 steps): 53 s on 16 vCPUs (Intel Xeon).", "r²SCAN+U single point with band energies, 2 runs (16 atoms, 147 k-points, spin-polarised): 52 s (bands at 15 k-points) and 62 s (bands at 41 k-points) on 16 vCPUs (Intel Xeon).", "r²SCAN+U single point with band energies (16 atoms, 32 k-points, bands at 10 k-points, spin-polarised): 89 s on 4 vCPUs (AMD EPYC).", "r²SCAN+U+SOC single point with band energies (16 atoms, 32 k-points, bands at 10 k-points): 65 s on 16 vCPUs (Intel Xeon).", "Together these used 1.9 vCPU-hours."]}}